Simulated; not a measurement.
{"formula": "Ac6WO12", "space_group": "R-3", "property": "electric field gradients and quadrupole couplings", "method": {"name": "r²SCAN", "program": "dft", "known_error": "In our tests on 74 crystals, 83 quadrupole couplings of various elements lay typically 10% from the measured ones, and within 25% four times in five, though small ones can be far off."}, "notes": ["The gradients are for atoms at rest. Vzz is the tensor's principal value of largest size. A coupling is the size of eQVzz/h, for the isotope's tabulated quadrupole moment Q (Stone, IAEA, INDC(NDS)-0833, 2021). A site's number counts its element's sites in the structure's order.", "Spin–orbit coupling is left out, which can move the gradients at and beside W. In our tests it moved some heavy elements' by next to nothing, and Bi's in Bi₂Se₃ by over half.", "We haven't compared a gradient at Ac and W with measurement, so the known error doesn't cover it.", "The remaining notes are on the crystal's structure and ground state.", "In a wide-gap oxide of Ti, V, Nb, Ta, Mo or W, the gap in r²SCAN is typically 0 to 15% below the measured edge of absorption, by our tests.", "With spin–orbit coupling a gap in r²SCAN is usually too narrow, so it needn't be nearer the real one than the gap without."], "values": {"sites": {"Ac": {"Vzz_1e21_V_per_m2": -42.2, "asymmetry": 0.62}, "W": {"Vzz_1e21_V_per_m2": 14.1, "asymmetry": 0.0}, "O1": {"Vzz_1e21_V_per_m2": 1.61, "asymmetry": 0.21, "Vzz_axis": "at 26° to its shortest bond (to W)", "isotope": "17O", "quadrupole_coupling_size_MHz": 0.999, "highest_NQR_line_MHz": 0.297}, "O2": {"Vzz_1e21_V_per_m2": 2.09, "asymmetry": 0.76, "Vzz_axis": "at 77° to its shortest bond (to Ac)", "isotope": "17O", "quadrupole_coupling_size_MHz": 1.29, "highest_NQR_line_MHz": 0.355}}}, "structure": {"cell": {"a": 10.644, "c": 10.241}, "sites": [["Ac", "18f", 0.0494, 0.2557, 0.651], ["W", "3a", 0, 0, 0], ["O", "18f", 0.0391, 0.1699, 0.8961], ["O", "18f", 0.0401, 0.2287, 0.4061]], "relaxed_in": "r²SCAN", "starting_structure": "a calculated one from the Alexandria database"}, "ground_state": {"method": "r²SCAN", "program": "dft", "energy_above_hull_meV_per_atom": 11, "magnetic_order": "none"}, "notes_on_the_results": {"notes": ["By Löwdin's projections, O1's p orbital along the axis of Vzz holds 1.61 electrons, and the two across it 1.64 each on average; O2's p orbital along the axis of Vzz holds 1.60 electrons, and the two across it 1.63 each on average. These counts move charge from anions to cations, so they compare only between sites with like neighbours, and to about 0.03 electron. In our tests an imbalance of under 0.2 electron followed the gradient poorly."]}, "run_times": {"this_property": ["r²SCAN single point with electric field gradients (19 atoms, 128 k-points): 11 s on 16 vCPUs (AMD EPYC).", "r²SCAN single point (19 atoms, 128 k-points): 15 s on 16 vCPUs (Intel Xeon).", "Together these used 6.9 vCPU-minutes."]}}